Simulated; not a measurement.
{"formula": "Cs3CuSn4", "space_group": "Pmmn", "property": "orbital make-up of the electronic states", "method": {"name": "r²SCAN, with Löwdin's projections of the states", "program": "our DFT code", "known_error": "In our tests on 61 crystals, our DFT code and VASP agreed within 0.05 eV on a centre and 1 point on a share nine times in ten, but another choice of orbitals often changes a share by 10 to 60% of itself, and typically moves a centre by 0.1 eV, or by 0.3 for an early metal's d and 0.7 for a metal's p."}, "notes": ["Our DFT code projects the states on free atoms' orbitals, made orthogonal by Löwdin's method, and our own script averages over energy, so counts and shares are approximate.", "A shell's centre is the mean energy of the middle 80% of its filled states, over all its element's atoms, and its marks are the means around their 10% and 90% points. Its count includes its share of the bonds, so a formally empty shell has one too.", "Energies are from the valence-band top, and states are counted down to −12 eV, or −17 for Cs 5p, Sn 5s and Sn 5p. A shell may have gaps between its marks, so its centre is a mean and needn't be a level. Weight in a distant band can pull a mark far out, and the centre too.", "The shares of the highest filled and the lowest empty state are means over any states that are degenerate with them. Those within 0.3 eV can differ, since a flatter band nearby can outweigh that state.", "The rest of the states lies in shells that aren't named, such as most elements' outer s, or in no orbital, as between the atoms. Most metals' empty p shells aren't projected on, so their neighbours' counts and shares take in part of that weight.", "The empty d shell of Cs isn't projected on, so the other atoms' shares take in part of that weight.", "These states are calculated without spin–orbit coupling, which would split Cs 5p and Sn 5p.", "The remaining notes are on the crystal's structure and ground state.", "In an intermetallic compound, boride, carbide or silicide of a transition metal, the gap in r²SCAN can be too wide as well as too narrow."], "structure": {"origin_choice": 2, "cell": {"a": 7.633, "b": 13.995, "c": 6.437}, "sites": [["Cs", "2a", 0.25, 0.25, 0.0426], ["Cs", "4e", 0.25, 0.0127, 0.6562], ["Cu", "2b", 0.25, 0.75, 0.811], ["Sn", "4e", 0.25, 0.6423, 0.1534], ["Sn", "4f", 0.5522, 0.25, 0.5314]], "relaxed_in": "r²SCAN", "starting_structure": "a calculated one from the Alexandria database"}, "values": {"filled_shells": {"Cs 5p": {"electrons_per_atom": 6.0, "centre_eV": -9.61, "lower_mark_eV": -9.9, "upper_mark_eV": -9.3}, "Cu 3d": {"electrons_per_atom": 9.8, "centre_eV": -2.19, "lower_mark_eV": -2.5, "upper_mark_eV": -1.5}, "Sn 5s": {"electrons_per_atom": 1.6, "centre_eV": -6.07, "lower_mark_eV": -9.3, "upper_mark_eV": -2.6}, "Sn 5p": {"electrons_per_atom": 2.9, "centre_eV": -1.43, "lower_mark_eV": -6.1, "upper_mark_eV": -0.3}}, "shares_within_0.3_eV_of_the_valence_band_top_percent": {"Sn 5p": 85, "Cu 3d": 7, "Sn 5s": 2, "the rest": 6}, "shares_within_0.3_eV_of_the_conduction_band_bottom_percent": {"Sn 5p": 70, "Cu 3d": 1, "Sn 5s": 1, "the rest": 27}, "shares_of_the_highest_filled_state_percent": {"Sn 5p": 90, "Cu 3d": 4, "Sn 5s": 1, "the rest": 5}, "shares_of_the_lowest_empty_state_percent": {"Sn 5p": 71, "Cu 3d": 2, "the rest": 26}}, "ground_state": {"method": "r²SCAN", "program": "our DFT code", "energy_above_hull_meV_per_atom": 8, "magnetic_order": "none"}, "notes_on_the_results": {"notes": ["The highest energy at which Cs 5p holds most of the states is −9.17 eV, with no empty range between that and the next filled states."]}, "run_times": {"this_property": ["Our DFT code, r²SCAN single point with density of states (16 atoms, 60 k-points, 288-point k-mesh for the density of states): 78 s on 16 vCPUs (Intel Xeon)."]}}